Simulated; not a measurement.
{"property": "hyperfine couplings of a paramagnetic defect, as ESR and ENDOR would see them", "host": "monoclinic ZrO₂", "formula": "ZrO2", "defect": "Cl on a site of O next to N on a site of O", "symbol": "Cl_O–N_O", "charge": 3, "spin_S": "1/2", "lies_on": "site 2 of O's 2 kinds (3 Zr at a mean 2.09 Å in the crystal) and site 2 of O's 2 kinds (3 Zr at a mean 2.09 Å in the crystal)", "method": "Every coupling is calculated by DFT, and not measured, in the plane-wave PAW program VASP 6.6.1 (a patched build), with the tensors as in Szász, Hornos, Marsman and Gali (Phys. Rev. B 88, 075202). Each is under its method's name: the screened hybrid HSE06; DD-PBE0, an unscreened hybrid with a share of 1/ε∞ = 0.206 of exact exchange (with ε∞ from r²SCAN in our DFT code); the meta-GGA r²SCAN; or the GGA PBEsol. With less exact exchange a trapped carrier tends to spread further. The cell has 144 sites, on r²SCAN's lattice from our DFT code, with the Γ point alone, a cutoff of 400 eV and the PAW files Cl_GW, N, O and Zr_sv_GW. The starting structure and the spin came from an earlier search over sites, shapes and spins, in r²SCAN and HSE06 in our DFT code. HSE06 relaxed it at that spin, aiming at forces under 0.05 eV/Å. Each method was then made self-consistent at that one structure and spin, from HSE06's orbitals. The contact term includes VASP's perturbative term for the core's polarisation at N and O, which VASP finds with a GGA's potential in every method. It leaves out the frozen core's polarisation at Cl and Zr. The calculation is scalar-relativistic, with no spin–orbit coupling, and so has no g shift and no orbital term. It has no vibrations either. Nuclear spins, moments and abundances are from EasySpin's table, after Stone (IAEA INDC(NDS)-0658 and 0650).", "lab_check": "For nuclei other than transition-metal guests' own, the method passed its check against 73 measured couplings of 45 centres: HSE06's median error in a coupling's size was 7%, with 65 within 30%. DD-PBE0's was 7%, r²SCAN's 10% and PBEsol's 19%. HSE06's median error in 16 measured quadrupole couplings' sizes was 8%, and 58 of 71 centres had the point group of their source's model. Signs weren't checked, and many of the measured values were read from abstracts or from others' tables. Another 8 measured centres have no finished calculation.", "known_error": "In tests in HSE06 on a few centres, the largest coupling of the atom with the most spin changed by up to 7% in a cell twice as large (5 centres, in SiC, AlN, Si₃N₄ and HfO₂), by up to 3% with a higher cutoff and finer grids (9 centres), and by under 1% when relaxed further (10). In the first two of those tests, weaker couplings changed by up to 11% and 6%. All of those were at the Γ point. For five more centres in smaller cells of InGaZnO₄, In₂O₃ and ZnO, three of them at a mean-value point, the higher cutoff and finer grids changed none by over 4%. In narrower gaps the spin reaches further, and the errors are larger: for Se⁺ in Si, in PBEsol, 512 sites on a mesh changed the nearest Si's coupling by about 20%, and a weaker one by over a factor of two. Each PAW file was tested on a few small radicals or free ions, against all-electron X2C in PySCF in the same functional, with the coupling's operator by our own code. Each isotope below has VASP's error in a for the worst test with s-like spin, and for the worst with pure p or d spin, whose a comes from polarisation alone, where there was such a test. Those errors are percentages of the all-electron HSE06 value, and a positive one lies on the side away from zero. With p or d spin, much of r²SCAN's and PBEsol's difference from HSE06 in a is this error in the core's treatment, so b and the atoms' spins compare the functionals more fairly. The field gradients weren't tested in that way. Quadrupole couplings of B, Zn, Ga, Ge and In may be somewhat off. Searching 61 defects again, with three times the random moves, found a lower state at 7 of their 183 stable charges (4%).", "definitions": "Couplings are for H = S·A·I, with the state's whole spin S, and include the sign of the isotope's magnetic moment. The isotropic part a is the contact term. The axial part b is half of the dipolar principal value of largest size, so an axial tensor has a + 2b along its axis and a − b across it. At g = 2, 28.0 MHz splits a line by 1 mT. Vzz is the electric field gradient's principal value of largest size, and η is |Vxx − Vyy|/|Vzz|. In the methods other than HSE06, b and Vzz are from the principal values whose axes lie nearest to HSE06's. An atom's spin is the net spin, in electrons, of all the space that is nearer to it than to any other atom, so a vacancy's is shared among its neighbours. The parts by angular momentum are those within its PAW sphere, which misses much of a diffuse orbital and can take in some of a neighbour's. Places are in Å from the defect's middle. They and the axes are in the Cartesian frame of the primitive cell below. A small v is a vacancy.", "notes": ["A list of an atom's neighbours stops at twelve, so more can lie within its range of lengths.", "A small a of Zr is rough, and wasn't used in finding the point group. The couplings were calculated with VASP's fine grid doubled. "], "structure_in_HSE06": {"in_words": "One Cl lies 0.98 Å from a 3-fold site of O, with 4 Zr at 2.45 to 2.97 Å, 7 O at 2.62 to 2.98 Å and 1 N at 2.99 Å. One N lies between the sites, with 1 O at 1.37 Å and 2 Zr at 2.15 to 2.26 Å. A 3-fold site of O is empty, 2.10 Å from the Cl and 1.01 Å from the N. Those two atoms are 2.99 Å apart.", "atoms_as_element_x_y_z_spin": ["Cl -0.13 -0.79 1.49 0.01", "N 0.08 0.40 -1.25 0.76", "O 0.22 -0.11 -2.51 0.13", "Zr 1.38 -1.28 -0.92 -0.01", "Zr -1.78 1.53 -0.61 0.00", "Zr 1.03 1.36 1.68 0.00", "O -0.81 2.04 1.26 0.00", "Zr -2.37 -1.69 2.07 0.00", "O 2.36 0.00 0.63 0.00", "O -2.42 0.00 -1.93 0.01", "O -1.07 -3.24 1.44 0.00", "O -0.46 -2.23 -1.24 0.02", "O -0.51 3.03 -1.25 0.03", "O 1.83 0.05 3.31 0.00", "O 2.78 -0.01 -2.01 0.01", "O -2.83 -0.11 0.68 0.00", "O 1.47 -2.69 3.10 0.00", "Zr 0.42 -1.19 4.38 0.00", "O 1.97 -2.65 0.49 0.00"]}, "spin_on_all_atoms_by_element": {"HSE06": {"Cl": 0.01, "N": 0.77, "O": 0.22, "Zr": 0.01}, "DD-PBE0": {"Cl": 0.01, "N": 0.76, "O": 0.23, "Zr": 0.01}, "r²SCAN": {"Cl": 0.01, "N": 0.75, "O": 0.24, "Zr": 0.01}, "PBEsol": {"Cl": 0.01, "N": 0.69, "O": 0.28, "Zr": 0.03}}, "isotopes": {"¹⁴N": {"I": "1", "γ/2π_MHz/T": 3.078, "Q_barn": 0.02044, "natural_abundance_percent": 99.632, "tests_on_radicals": {"with s-like spin": {"all_electron_a_in_HSE06_MHz": 127, "VASP's_error_percent": {"HSE06": 2, "r²SCAN": 13, "PBEsol": 5}}, "with pure p spin": {"all_electron_a_in_HSE06_MHz": 26.2, "VASP's_error_percent": {"HSE06": 6, "r²SCAN": 67, "PBEsol": 22}}, "VASP's_error_in_b_in_HSE06_percent": 3}}, "³⁵Cl": {"I": "3/2", "γ/2π_MHz/T": 4.177, "Q_barn": -0.0817, "natural_abundance_percent": 75.78, "tests_on_radicals": {"with s-like spin": {"all_electron_a_in_HSE06_MHz": 75.1, "VASP's_error_percent": {"HSE06": 2, "r²SCAN": -10, "PBEsol": 9}}, "with pure p spin": {"all_electron_a_in_HSE06_MHz": -17.0, "VASP's_error_percent": {"HSE06": -28, "r²SCAN": 82, "PBEsol": -97}}, "VASP's_error_in_b_in_HSE06_percent": 0}}, "¹⁷O": {"I": "5/2", "γ/2π_MHz/T": -5.774, "Q_barn": -0.0256, "natural_abundance_percent": 0.038, "tests_on_radicals": {"with s-like spin": {"all_electron_a_in_HSE06_MHz": -275, "VASP's_error_percent": {"HSE06": 3, "r²SCAN": 15, "PBEsol": 6}}, "with pure p spin": {"all_electron_a_in_HSE06_MHz": -58.8, "VASP's_error_percent": {"HSE06": 5, "r²SCAN": 69, "PBEsol": 19}}, "VASP's_error_in_b_in_HSE06_percent": 2}}, "⁹¹Zr": {"I": "5/2", "γ/2π_MHz/T": -3.975, "Q_barn": -0.176, "natural_abundance_percent": 11.22, "tests_on_radicals": {"with pure d spin": {"all_electron_a_in_HSE06_MHz": 241, "VASP's_error_percent": {"HSE06": 16, "r²SCAN": 58}}, "with s-like spin": {"all_electron_a_in_HSE06_MHz": -255, "VASP's_error_percent": {"HSE06": -12, "r²SCAN": -9, "PBEsol": -10}}, "VASP's_error_in_b_in_HSE06_percent": 0}}}, "about_the_shells": "No symmetry was imposed on the runs. The approximate point group has those of the crystal's operations that keep the nearby atoms within 0.07 Å (0.2 Å in a flexible network, if its bonds match), and the main spins and their couplings within 15%, in HSE06 or on a mesh if one was run. Spins and tensors are averaged over it, since the supercell and its k-point often have less symmetry than the defect. Where they split like nuclei by more than that, the group found is too low. A shell is the nuclei of one element that lie about as far from the defect's middle and whose principal values match within about 5% of the largest, by symmetry or by chance. Its values are their mean, and its place, neighbours and axis are those of one of them. Only the defect's own atoms, those with the most spin and the most strongly coupled are given, and none that lies nearly as close to the defect's image in the next cell. The values are for one frozen structure, whose spin can be gathered on fewer atoms than ESR finds. A real centre that hops or tunnels between like distortions shows their average, and one on another of the host's sites may differ.", "approximate_point_group": "C1", "shells": [{"nucleus": "¹⁴N", "count": 1, "role": "the defect's own and the one with the most spin in HSE06", "place_Å": "0.08 0.40 -1.25", "neighbours": "1 O at 1.37 Å and 2 Zr at 2.15 to 2.26 Å", "spin_on_each_atom": {"HSE06": 0.765, "DD-PBE0": 0.755, "r²SCAN": 0.748, "PBEsol": 0.685}, "spin_in_its_sphere_in_HSE06": {"s": 0.021, "p": 0.511}, "isotropic_a_MHz": {"HSE06": 32.3, "DD-PBE0": 29.9, "r²SCAN": 55.9, "PBEsol": 20.8}, "core's_part_of_a_in_HSE06_MHz": -39.4, "axial_b_MHz": {"HSE06": 39.3, "DD-PBE0": 38.9, "r²SCAN": 39.5, "PBEsol": 34.7}, "principal_values_in_HSE06_MHz": [111, -8.59, -5.5], "axis_of_b_in_HSE06": "0.62 0.76 -0.20", "quadrupole_coupling_eQVzz/h_MHz": {"HSE06": -6.76, "DD-PBE0": -6.72, "r²SCAN": -6.74, "PBEsol": -6.26}, "η_in_HSE06": 0.49}, {"nucleus": "³⁵Cl", "count": 1, "role": "the defect's own", "place_Å": "-0.13 -0.79 1.49", "from_the_nearest_atom_with_the_most_spin_Å": 2.99, "neighbours": "4 Zr at 2.45 to 2.97 Å and 3 O at 2.62 to 2.80 Å", "spin_on_each_atom": {"HSE06": 0.006, "DD-PBE0": 0.006, "r²SCAN": 0.006, "PBEsol": 0.008}, "spin_in_its_sphere_in_HSE06": {"s": 0.001, "p": 0.004}, "isotropic_a_MHz": {"HSE06": 4.07, "DD-PBE0": 4.08, "r²SCAN": 4.22, "PBEsol": 4.37}, "axial_b_MHz": {"HSE06": 1.26, "DD-PBE0": 1.28, "r²SCAN": 1.34, "PBEsol": 1.5}, "principal_values_in_HSE06_MHz": [6.58, 2.84, 2.78], "axis_of_b_in_HSE06": "0.10 -0.25 0.96", "quadrupole_coupling_eQVzz/h_MHz": {"HSE06": 14.6, "DD-PBE0": 14.6, "r²SCAN": 14.1, "PBEsol": 14.7}, "η_in_HSE06": 0.73}, {"nucleus": "¹⁷O", "count": 1, "place_Å": "0.22 -0.11 -2.51", "from_the_nearest_atom_with_the_most_spin_Å": 1.37, "neighbours": "1 N at 1.37 Å and 3 Zr at 2.26 to 2.29 Å", "spin_on_each_atom": {"HSE06": 0.132, "DD-PBE0": 0.135, "r²SCAN": 0.134, "PBEsol": 0.147}, "spin_in_its_sphere_in_HSE06": {"s": 0.002, "p": 0.098}, "isotropic_a_MHz": {"HSE06": -13.7, "DD-PBE0": -12.5, "r²SCAN": -24.7, "PBEsol": -6.26}, "core's_part_of_a_in_HSE06_MHz": 18.2, "axial_b_MHz": {"HSE06": -24.1, "DD-PBE0": -24.3, "r²SCAN": -23.6, "PBEsol": -24.9}, "principal_values_in_HSE06_MHz": [-62.0, 12.3, 8.57], "axis_of_b_in_HSE06": "0.59 0.78 -0.21", "quadrupole_coupling_eQVzz/h_MHz": {"HSE06": -11.1, "DD-PBE0": -11.0, "r²SCAN": -11.1, "PBEsol": -10.2}, "η_in_HSE06": 0.51}, {"nucleus": "⁹¹Zr", "count": 1, "place_Å": "-1.35 -1.61 -3.14", "from_the_nearest_atom_with_the_most_spin_Å": 3.1, "neighbours": "7 O at 2.03 to 2.28 Å", "spin_on_each_atom": {"HSE06": 0.011, "DD-PBE0": 0.011, "r²SCAN": 0.011, "PBEsol": 0.014}, "spin_in_its_sphere_in_HSE06": {"s": 0.003, "p": 0.001, "d": 0.006}, "isotropic_a_MHz": {"HSE06": -19.3, "DD-PBE0": -19.1, "r²SCAN": -18.4, "PBEsol": -21.9}, "axial_b_MHz": {"HSE06": -3.0, "DD-PBE0": -3.08, "r²SCAN": -2.99, "PBEsol": -3.61}, "principal_values_in_HSE06_MHz": [-25.3, -16.5, -16.1], "axis_of_b_in_HSE06": "0.69 0.66 0.31", "quadrupole_coupling_eQVzz/h_MHz": {"HSE06": -27.7, "DD-PBE0": -27.7, "r²SCAN": -27.3, "PBEsol": -27.4}, "η_in_HSE06": 0.65}, {"nucleus": "¹⁷O", "count": 1, "place_Å": "-0.51 3.03 -1.25", "from_the_nearest_atom_with_the_most_spin_Å": 2.7, "neighbours": "3 Zr at 2.07 to 2.14 Å", "spin_on_each_atom": {"HSE06": 0.028, "DD-PBE0": 0.029, "r²SCAN": 0.032, "PBEsol": 0.04}, "spin_in_its_sphere_in_HSE06": {"s": 0.001, "p": 0.024}, "isotropic_a_MHz": {"HSE06": -9.22, "DD-PBE0": -9.01, "r²SCAN": -10.9, "PBEsol": -8.31}, "core's_part_of_a_in_HSE06_MHz": 3.89, "axial_b_MHz": {"HSE06": -4.9, "DD-PBE0": -5.06, "r²SCAN": -5.58, "PBEsol": -6.36}, "principal_values_in_HSE06_MHz": [-19.0, -4.35, -4.28], "axis_of_b_in_HSE06": "-0.41 0.91 0.10", "quadrupole_coupling_eQVzz/h_MHz": {"HSE06": -1.03, "DD-PBE0": -0.98, "r²SCAN": -0.87, "PBEsol": -0.81}, "η_in_HSE06": 0.35}, {"nucleus": "⁹¹Zr", "count": 1, "place_Å": "1.76 1.16 -3.64", "from_the_nearest_atom_with_the_most_spin_Å": 3.02, "neighbours": "7 O at 2.07 to 2.29 Å", "spin_on_each_atom": {"HSE06": 0.006, "DD-PBE0": 0.007, "r²SCAN": 0.007, "PBEsol": 0.009}, "spin_in_its_sphere_in_HSE06": {"s": 0.002, "p": 0.001, "d": 0.003}, "isotropic_a_MHz": {"HSE06": -10.9, "DD-PBE0": -11.3, "r²SCAN": -10.8, "PBEsol": -14.0}, "axial_b_MHz": {"HSE06": -1.78, "DD-PBE0": -1.84, "r²SCAN": -1.78, "PBEsol": -2.21}, "principal_values_in_HSE06_MHz": [-14.5, -9.21, -9.05], "axis_of_b_in_HSE06": "0.56 0.75 -0.36", "quadrupole_coupling_eQVzz/h_MHz": {"HSE06": -41.2, "DD-PBE0": -41.2, "r²SCAN": -39.9, "PBEsol": -41.1}, "η_in_HSE06": 0.1}, {"nucleus": "¹⁷O", "count": 1, "place_Å": "-0.46 -2.23 -1.24", "from_the_nearest_atom_with_the_most_spin_Å": 2.68, "neighbours": "3 Zr at 2.09 to 2.19 Å", "spin_on_each_atom": {"HSE06": 0.022, "DD-PBE0": 0.023, "r²SCAN": 0.025, "PBEsol": 0.03}, "spin_in_its_sphere_in_HSE06": {"p": 0.017}, "isotropic_a_MHz": {"HSE06": -2.54, "DD-PBE0": -2.38, "r²SCAN": -4.13, "PBEsol": -1.65}, "core's_part_of_a_in_HSE06_MHz": 2.82, "axial_b_MHz": {"HSE06": -3.61, "DD-PBE0": -3.71, "r²SCAN": -4.02, "PBEsol": -4.49}, "principal_values_in_HSE06_MHz": [-9.76, 1.26, 0.88], "axis_of_b_in_HSE06": "-0.35 0.84 0.41", "quadrupole_coupling_eQVzz/h_MHz": {"HSE06": 0.82, "DD-PBE0": 0.77, "r²SCAN": 0.6, "PBEsol": 0.54}, "η_in_HSE06": 0.63}, {"nucleus": "⁹¹Zr", "count": 1, "place_Å": "-1.78 1.53 -0.61", "from_the_nearest_atom_with_the_most_spin_Å": 2.26, "neighbours": "6 O at 2.07 to 2.34 Å and 1 N at 2.26 Å", "spin_on_each_atom": {"HSE06": -0.004, "DD-PBE0": -0.004, "r²SCAN": -0.005, "PBEsol": -0.002}, "spin_in_its_sphere_in_HSE06": {"s": -0.002, "d": -0.005}, "isotropic_a_MHz": {"HSE06": 6.56, "DD-PBE0": 6.38, "r²SCAN": 7.58, "PBEsol": 4.65}, "axial_b_MHz": {"HSE06": -0.81, "DD-PBE0": -0.82, "r²SCAN": -0.8, "PBEsol": -0.86}, "principal_values_in_HSE06_MHz": [8.15, 6.59, 4.93], "quadrupole_coupling_eQVzz/h_MHz": {"HSE06": 30.1, "DD-PBE0": 30.1, "r²SCAN": 30.1, "PBEsol": 29.6}, "η_in_HSE06": 0.76}], "agreement_between_methods": {"about": "Each is against HSE06. The overlap is 1 − Σ|s − s′|/Σ(|s| + |s′|) over all atoms, and is 1 where their spins are the same. The counts and the mean are over the shells above that have a principal value of 5 MHz or more in HSE06, and the mean is of the changes' sizes, in the principal value whose axis lies nearest to that of HSE06's largest. DD-PBE0 has nearly HSE06's share of exact exchange in this host, so their agreement is little test.", "DD-PBE0": {"overlap_of_the_atoms'_spins": 0.99, "shells_with_the_same_sign_of_a": "8 of 8", "same_strongest_shell": true, "mean_change_in_the_largest_principal_value_percent": 2}, "r²SCAN": {"overlap_of_the_atoms'_spins": 0.98, "shells_with_the_same_sign_of_a": "8 of 8", "same_strongest_shell": true, "mean_change_in_the_largest_principal_value_percent": 13}, "PBEsol": {"overlap_of_the_atoms'_spins": 0.92, "shells_with_the_same_sign_of_a": "8 of 8", "same_strongest_shell": true, "mean_change_in_the_largest_principal_value_percent": 16}}, "host_crystal": {"space_group": "P2_1/c", "primitive_cell_Å": ["5.1534 0.0000 -0.0098", "0.0000 5.2249 0.0000", "-0.8617 0.0000 5.2606"], "supercell_matrix": [[-1, -2, -1], [1, -2, 1], [-2, 1, 1]], "nearest_image_Å": 12.5}, "run_times": ["a rough start in PBEsol or PBEsol+U, an HSE06 relaxation, and the couplings in HSE06 and then in the three other methods, in VASP (144 atoms): 16,274 s on 16 vCPUs (AMD EPYC)."]}